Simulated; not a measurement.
{"formula": "MgSnAs2", "space_group": "I-42d", "property": "point defect", "of": {"defect": "C on As's site"}, "method": {"name": "HSE06 supercell at one k-point, with the atoms held where r²SCAN+rVV10 left them after a search in PBEsol, and corrected for its size", "program": "VASP 6.6.1, with our DFT code for the band gap and the permittivities, and pydefect 0.10.1 for the correction", "known_error": "Only two deep acceptors' levels were checked, which were 0.06 and 0.13 eV deeper than measured."}, "notes": ["Charges from +1 to −1 were calculated, in a supercell of 48 atoms whose images lie 11.3 Å apart. There, at one mean-value k-point, away from Γ, VASP relaxed eight defect structures with PBEsol, and then, with r²SCAN+rVV10, the best at each charge that the defect held. A relaxation stops, often at its first step in the second functional, once it is predicted to gain under 4 meV more in the first or 8 meV in the second, and that gain is counted. One that runs out of steps may have up to 50 meV left. The size correction (after Kumagai and Oba) uses a static permittivity of 11.7 to 12.5 by axis.", "Only the nearest neighbours are listed, so longer bonds may be left out.", "A shallow level's depth isn't the hybrid's own, since the model takes its mass and permittivity from the study in r²SCAN."], "caution": "Some of these results are doubtful; see the notes after them.", "values": {"host_band_gap_eV": 1.3, "stable_charges": [0, -1], "transition_levels": [{"charges": "0/-1", "above_valence_band_eV": 0.03, "below_conduction_band_eV": 1.27, "kind": "shallow acceptor"}]}, "structure": {"cell": {"a": 6.072, "c": 11.871}, "sites": [["Mg", "4a", 0, 0, 0], ["Sn", "4b", 0, 0, 0.5], ["As", "8d", 0.2499, 0.25, 0.125]], "relaxed_in": "r²SCAN+rVV10", "starting_structure": "a calculated one from the Materials Project"}, "ground_state": {"method": "r²SCAN+rVV10", "program": "our DFT code", "energy_above_hull_meV_per_atom": 0, "magnetic_order": "none"}, "notes_on_the_results": {"notes": ["VASP then ran HSE06 on two of the defect's structures and on the perfect cell, with the atoms held. Those are the states that were stable in r²SCAN or might become so, and the hybrid hasn't tested any other charge. The valence-band top is the perfect cell's highest level, moved by r²SCAN's step from its k-point to the true top, and the gap of 1.3 eV is HSE06's by our DFT code. These values leave out spin–orbit coupling, which narrows the ground state's gap by 0.07 eV.", "As the Fermi level rises through the gap, the defect's charge goes from 0 to −1. (0/−1) is shallow: no deeper state of its hole was found, and a hydrogen-like model with a calculated band mass of 0.33 free-electron masses binds it by roughly 0.031 eV. No positive state was found to be stable in the gap.", "Counting from the valence-band top, the study from r²SCAN+rVV10's energies, in the same gap, has (0/−1) shallow, about 0.031 eV from the valence-band top by a hydrogen-like model.", "At a charge of −1, it has 2 Sn at 2.17 Å and 2 Mg at 2.18 Å, where As had 2 Mg at 2.61 Å and 2 Sn at 2.61 Å.", "In HSE06 some of the charge is in a band at a charge of 0, so that state is left out.", "These further numbers aren't settled. A state at a charge of 0 isn't counted, since some of the charge is in a band. If it is counted, then by HSE06's own states, at 0 and −1, (0/−1) lies 0.12 eV above the valence-band top. The energy of so spread a hole depends on the cell. At its one k-point, the perfect crystal's highest filled level lies 0.20 eV below the valence-band top, and the hole gains up to 0.10 eV by exchange with itself.", "The remaining notes are on the crystal's structure and ground state.", "At its size, the gap in r²SCAN+rVV10 is typically 20 to 40% too narrow, by our tests, and can be under half the real one."]}, "run_times": {"this_property": ["Our DFT code, r²SCAN single point, 2 runs (8 atoms): 5 s (75 k-points) and 12 s (200 k-points) on 4 vCPUs.", "Our DFT code, r²SCAN single point with band energies, 3 runs (8 atoms): from 8 s (5×5×5 k-mesh, bands at 4 k-points) to 23 s (75 k-points, bands at 49 k-points) on 4 vCPUs, summing to 48 s.", "Our DFT code, HSE06 single point with band energies (8 atoms, 75 k-points, bands at 2 k-points): 52 s on 16 vCPUs (AMD EPYC).", "Our DFT code, r²SCAN DFPT Γ-point phonons, permittivity and Born charges with their ground state (8 atoms, 5×5×5 k-mesh, 9×9×9 k-mesh for the density and further k-points of its own for the field's response): 73 s on 16 vCPUs (AMD EPYC).", "pydefect, finite-size charge corrections, 8 runs: 2 to 3 s each on 4 vCPUs (AMD EPYC), summing to 21 s.", "Its runs, timed or not, include those on the perfect crystal, and the semilocal search for the defect's structures."]}}